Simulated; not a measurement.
{"formula": "Ca3BN3", "space_group": "P4/mmm", "property": "self-trapping of a carrier as a small polaron", "of": {"carrier": "electron"}, "method": {"name": "r²SCAN supercell at one k-point, searched from several distortions in PBEsol, with the carrier's self-interaction avoided by taking its energy from an orbital of the distorted, neutral cell and its forces from a run with a twentieth of it, and corrected for the cell's size", "program": "VASP 6.6.1, with our DFT code for the permittivities, and pydefect 0.10.1 for the correction", "known_error": "In 34 cases in oxides and halides, of which only three were free holes, it agreed with measurement on whether a carrier traps itself."}, "notes": ["A starting distortion around a single atom was calculated for Ca, and for no other element.", "Only a few of the crystal's bonds and sites were distorted, so a trap elsewhere isn't ruled out."], "structure": {"cell": {"a": 3.548, "c": 8.108}, "sites": [["Ca", "1a", 0, 0, 0], ["Ca", "2h", 0.5, 0.5, 0.2771], ["B", "1b", 0, 0, 0.5], ["N", "1c", 0.5, 0.5, 0], ["N", "2g", 0, 0, 0.334]], "relaxed_in": "r²SCAN", "starting_structure": "a measured one from the Crystallography Open Database"}, "values": {"trapping_energy_eV": 0.0}, "ground_state": {"method": "r²SCAN", "program": "our DFT code", "energy_above_hull_meV_per_atom": 0, "magnetic_order": "none"}, "notes_on_the_results": {"notes": ["The supercell has 56 atoms, and its images lie 10.0 Å apart. In that cell, at one mean-value k-point, away from Γ, VASP relaxed three starting distortions with PBEsol, in which none bound the electron, and then the likeliest of them with r²SCAN. In r²SCAN, at that k-point, the undistorted cell's lowest empty orbital is 65% on Ca, 19% on N and 16% on B, counting only what lies within spheres about the atoms, which would miss much of it if it is s-like.", "No self-trapped electron was found. Held on and around one B (one with 2 N neighbours), it costs 0.27 eV more than a free electron at the conduction-band bottom, and is on the verge of spreading out. So the trapping energy is given as 0. A large polaron, wider than the cell, isn't ruled out.", "The remaining notes are on the crystal's structure and ground state.", "At its size, the gap in r²SCAN is typically 20 to 40% too narrow, by our tests, and can be under half the real one."]}, "run_times": {"this_property": ["Our DFT code, r²SCAN single point (7 atoms, 100 k-points): 6 s on 4 vCPUs (AMD EPYC).", "Our DFT code, r²SCAN DFPT Γ-point phonons, permittivity and Born charges with their ground state (7 atoms, 216 k-points, further k-points of its own for the field's response): 26 s on 16 vCPUs (AMD EPYC).", "pydefect, finite-size charge corrections: 5 s on 4 vCPUs (AMD EPYC)."]}}